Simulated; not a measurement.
{"material": "amorphous Hf₇₄Mg₁₉Al₇ oxynitride with 48% N", "nominal_atomic_percent": {"Al": 2.88, "Hf": 30.43, "Mg": 7.81, "N": 28.26, "O": 30.61}, "how_its_cells_were_made": "The learned potential PET-MAD-S 1.6 cooled 6 melts of about 101 atoms (starting temperature 4400 to 4500 K) at 98 to 290 K/ps, with its pressure corrected to DFT's, to 45% of their starting temperature, and then to 300 K in a few ps. VASP, in r²SCAN+rVV10 without spin, then relaxed each glass's atoms and volume at 0 K. Springs kept the hot anions from pairing. So fast a quench leaves more disorder than a real glass has, and the composition may really crystallise or unmix.", "cell": "Number 5 of 6. One cell's values scatter about the glass's.", "atoms_in_the_cell": {"Al": 3, "Hf": 31, "Mg": 8, "N": 29, "O": 31}, "structure": {"method": "A learned potential's quench, last relaxed in r²SCAN+rVV10 by our DFT code.", "cubic_cell_side_angstrom": 10.841, "positions_angstrom": {"Al": [[4.11, 4.18, 5.6], [2.47, 0.31, 2.34], [6.48, 9.99, 5.14]], "Hf": [[4.81, 5.22, 10.33], [1.03, 8.41, 2.25], [3.95, 2.77, 3.03], [8.08, 0.44, 10.08], [4.14, 6.17, 2.72], [2.3, 4.81, 8.3], [7.94, 8.6, 8.0], [0.89, 2.63, 6.63], [5.6, 6.31, 7.6], [6.63, 2.78, 4.77], [1.57, 5.51, 4.58], [3.35, 8.52, 0.14], [9.6, 4.04, 4.39], [7.48, 3.75, 1.95], [10.5, 2.95, 1.64], [10.69, 10.36, 7.39], [2.47, 7.83, 7.79], [10.04, 6.24, 7.4], [3.32, 8.59, 4.7], [9.88, 3.06, 9.41], [8.1, 5.77, 10.29], [0.45, 0.58, 4.11], [0.5, 0.07, 0.22], [8.83, 8.86, 1.76], [8.28, 1.11, 6.78], [7.59, 4.2, 7.25], [2.7, 2.67, 0.05], [2.65, 10.84, 8.32], [9.48, 8.87, 4.73], [5.51, 2.34, 8.73], [5.57, 0.58, 1.24]], "Mg": [[0.16, 7.87, 9.88], [6.85, 6.62, 4.74], [3.63, 0.72, 5.56], [5.42, 9.84, 8.17], [8.27, 0.73, 3.05], [1.55, 5.38, 1.34], [9.32, 6.03, 2.28], [6.32, 8.11, 0.16]], "N": [[10.65, 5.28, 5.71], [8.03, 7.18, 0.98], [1.72, 0.8, 6.68], [9.09, 4.75, 8.55], [3.78, 6.31, 8.62], [2.19, 9.82, 1.07], [3.68, 1.45, 1.4], [5.76, 4.92, 5.98], [3.48, 4.63, 3.91], [1.0, 6.46, 8.36], [0.82, 1.19, 1.98], [8.94, 2.57, 2.9], [1.77, 9.73, 3.79], [8.98, 10.41, 8.4], [9.77, 1.46, 10.78], [8.48, 3.05, 5.82], [1.18, 9.36, 8.69], [2.37, 7.0, 3.07], [9.83, 10.83, 5.58], [7.56, 8.67, 4.48], [9.1, 4.25, 0.53], [0.27, 4.7, 2.89], [2.45, 4.16, 6.4], [5.98, 2.41, 2.69], [6.11, 1.27, 10.34], [3.8, 3.5, 9.41], [10.1, 7.74, 3.07], [7.79, 4.98, 3.54], [10.34, 9.18, 0.54]], "O": [[6.4, 2.33, 6.88], [7.58, 10.63, 1.4], [1.62, 7.22, 0.45], [4.94, 7.31, 4.09], [9.77, 10.34, 3.14], [4.77, 10.11, 4.68], [6.92, 9.41, 9.57], [3.2, 9.4, 6.6], [2.36, 7.1, 5.82], [0.28, 2.53, 4.75], [4.59, 2.5, 5.07], [1.06, 3.78, 0.24], [4.54, 6.89, 0.76], [1.92, 1.11, 9.84], [6.92, 10.35, 6.87], [6.33, 6.69, 9.55], [9.12, 7.37, 9.15], [9.84, 8.33, 6.74], [0.85, 3.46, 8.54], [5.0, 9.49, 0.91], [7.18, 0.81, 4.72], [3.54, 4.42, 1.21], [7.8, 6.33, 6.87], [2.71, 1.33, 3.86], [5.93, 8.17, 7.21], [7.96, 2.16, 8.75], [6.13, 4.4, 8.73], [10.19, 1.7, 7.66], [4.48, 0.77, 7.91], [3.8, 9.16, 9.14], [6.42, 4.74, 0.52]]}}, "density": {"method": "The volume that VASP's r²SCAN+rVV10 gave after the learned potential's quench.", "known_error": "It was 4% from the measured density (root mean square) in 45 oxide glasses and dense films.", "g_per_cm3": 8.75}, "thermal_conductivity": {"method": "Calculated by the harmonic theory of Allen and Feldman, in r²SCAN+rVV10 without spin, by our plane-wave PAW DFT code. That relaxed the cell's atoms again at its volume, to 0.003 eV/Å, and found its force constants by perturbation theory, at 500 eV and Γ. They were interpolated to 4×4×4 wavevectors, with the long-ranged forces of the Born charges. A mode's diffusivity sums its couplings to the others by the heat flux, and we gave that sum's delta function a Gaussian's standard deviation of 1.1 meV, which is four spacings of the lower half of the modes. The modes have Bose–Einstein statistics, and the structure is frozen at every temperature. Anharmonicity, the long free paths of sound waves, any electrons' heat and a film's interfaces are left out.", "known_error": "It usually reads low, and it failed its check on films. For about 55 bulk oxide glasses at room temperature, it gave a median 0.8 of the measured value, and 0.65 to 1.1 for eight in ten. About a quarter of those were measured as diffusivities, which we multiplied by our own heat capacities. For 19 oxide and nitride films the median was 0.8 too, but that range was 0.5 to 1.6, and it predicted the changes between one laboratory's films no better than assuming none. In–Zn and In–Ga–Zn oxides read 0.45 to 0.75, and no oxide of Hf or Zr could be checked. Other temperatures are nearly unchecked, and the cold values can be much lower still, as Si₃N₄'s was at 100 K.", "at_300_k_w_per_m_k": 0.789, "along_x_y_and_z_at_300_k_w_per_m_k": [0.812, 0.765, 0.791], "by_temperature_w_per_m_k": {"100 K": 0.385, "150 K": 0.529, "200 K": 0.643, "250 K": 0.728, "300 K": 0.789, "400 K": 0.868, "500 K": 0.912, "600 K": 0.939}}, "dielectric_response": {"method": "Perturbation theory in r²SCAN+rVV10 by our DFT code, on a shifted 2×2×2 mesh, with the ions' part from the harmonic modes at Γ. One soft mode can dominate that part in a cell.", "known_error": "These weren't themselves checked against measurements. In 356 oxide cells both constants were a median 2% above those of a method in VASP, whose static constant erred by about 25% against measured oxides. That one was 1.6 to 1.8 times too high for five of nine films with much La or Zr, and only 0.4 to 0.6 of the four highest measured constants, those of Nb₂O₅, SrTa₂O₆, LaLuO₃ and a bismuth borate.", "electronic_dielectric_constant": 5.49, "static_dielectric_constant": 21.3, "mean_born_charges_e": {"Al": 2.82, "Hf": 4.68, "Mg": 2.18, "N": -3.14, "O": -2.58}}, "notes_on_the_results": {"remarks": ["1 of the 6 melts showed Bragg peaks at first, and ended amorphous only when cooled again, faster."]}, "run_times": ["r²SCAN+rVV10 relaxation, perturbation theory with a field and Allen–Feldman sums in our DFT code (102 atoms): 810 s on 16 vCPUs (AMD EPYC)."]}